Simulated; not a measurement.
{"formula": "InAsS3", "space_group": "Cmc2_1", "property": "lattice thermal conductivity", "of": {"temperature_K": 300}, "method": {"name": "harmonic phonons by finite displacements in r²SCAN+rVV10", "program": "Our DFT code for the forces and phonopy 4.13 for the interpolation, with our own scripts for the force constants and sums", "known_error": "In our tests of r²SCAN, 11 of 136 crystals with a measured structure had an imaginary mode, and in 7 crystals whose lowest mode was at 20i to 73i cm⁻¹, VASP's lay within 9 cm⁻¹ of it."}, "notes": ["Wavevectors q are in the reciprocal axes of the conventional cell. After ≡ comes the shortest equivalent one.", "The remaining notes are on the crystal's structure and ground state.", "The gap in r²SCAN+rVV10 is typically 20 to 30% too narrow, by our tests."], "structure": {"cell": {"a": 3.692, "b": 18.704, "c": 6.313}, "sites": [["In", "4a", 0, 0.164, 0], ["As", "4a", 0, 0.3546, 0.001], ["S", "4a", 0, 0.0803, 0.3419], ["S", "4a", 0, 0.2505, 0.6501], ["S", "4a", 0, 0.4137, 0.3225]], "relaxed_in": "r²SCAN+rVV10", "starting_structure": "a calculated one from the Alexandria database"}, "values": {"conductivity_W_per_m_K": null}, "ground_state": {"method": "r²SCAN+rVV10", "program": "our DFT code", "energy_above_hull_meV_per_atom": 40, "magnetic_order": "none"}, "notes_on_the_results": {"notes": ["No conductivity was calculated, since the Boltzmann equation needs every phonon to be real.", "There are imaginary modes at 1 of the 6 wavevectors that were calculated. The lowest calculated mode is 14i cm⁻¹ at the zone-boundary point q = (1, 0, 0) ≡ (0, 1, 0). It has 39% of its kinetic energy on In, 34% on S and 26% on As, and moves the atoms mostly along c. So the crystal would probably distort at 0 K, unless zero-point motion prevents it. Heat can make such a structure stable, which harmonic phonons can't show."]}, "run_times": {"this_property": ["Our DFT code, r²SCAN+rVV10 single point (10 atoms, 160 k-points): 22 s on 4 vCPUs (AMD EPYC).", "Our DFT code, r²SCAN+rVV10 single point, 80 runs: from 7 s (10 atoms, 160 k-points) to 31 s (20 atoms, 80 k-points) on 16 vCPUs (AMD EPYC), summing to 26 min.", "Our DFT code, r²SCAN DFPT permittivity and Born charges with their ground state (10 atoms, 60 k-points, further k-points of its own for the field's response): 28 s on 16 vCPUs (AMD EPYC).", "phonopy, phonon spectrum and thermal properties from given force constants (10 atoms): 3 s on 4 vCPUs (AMD EPYC).", "phonopy, phonon density of states from given force constants (10 atoms): 2 s on 4 vCPUs (AMD EPYC).", "Together these used 7.1 vCPU-hours."]}}